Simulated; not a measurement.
{"material": "amorphous Ti₀.₉Y₀.₁O₁.₁₉N₀.₅₁ on SiGe₃", "family": "amorphous insulators on silicon, germanium and other cubic channels", "design": {"channel": "SiGe3", "host": "Ti", "guest": "Y", "share": 0.1, "nitrogen": 0.3}, "what": "one periodic stack of amorphous Ti₀.₉Y₀.₁O₁.₁₉N₀.₅₁ and SiGe₃(001), with two interfaces", "formula": "Ti44Y5Ge64N29O68Si24", "method": "A stack is periodic, with two abrupt interfaces on SiGe₃(001), and has no native oxide, interlayer, hydrogen or fixed charge. The insulator has just enough extra anions to take the electrons of the faces' cut bonds. The channel is an unstrained, ordered cell of eight atoms, and not a random alloy. The insulator was melted and quenched between the faces by the learned potential PET-MAD, with every mass set to 25 u, under restraints that keep the channel whole, its back bonds free of anions, the anions apart and the film unpolarised. Then r²SCAN relaxed it for up to about eight steps at one k-point, with the channel's inner planes held, and lined up the two sides by the potentials at their atoms. The insulator's edges are medians over 6 cells of the glass alone, which PET-MAD quenched and r²SCAN relaxed. They are from PBE0 with 1/ε∞ of exact exchange, in one snapshot of PET-MAD's zero-point and 300 K vibrations. The channel's edges are HSE06's at r²SCAN's lattice, with the valence edge raised as spin–orbit coupling raises r²SCAN's. The code is our DFT code, but for the channel's lattice and spin–orbit shift and the glass's ε∞, which are VASP's.", "check_against_measurements": {"summary": "This method failed its check, against internal photoemission from one group on 12 channels and photoemission from seven groups on silicon. Between channels, a change in the insulator's conduction edge over the channel's valence edge was 0.68 eV off (root mean square), where 0.5 was allowed and predicting no change gives 0.70. A change of insulator was 0.69 eV off for electrons, against 0.64, and 0.87 for holes, against 0.92. Without silica, both were about twice as far off as predicting no change. Against internal photoemission, the conduction edges of insulators other than silica lay 0.5 eV too low on silicon, on average, and 0.5 eV too high on germanium. Barriers for holes were 0.7 eV too high on average, and Al₂O₃'s and HfO₂'s on silicon 0.9 to 2.3 eV too high. Nine of the alloy channels weren't compared, SiGe among them. The channel's gap, which the barrier for electrons subtracts, is unchecked, as are the density, the permittivity and the bonds.", "properties": {}}, "caveats": ["The potential feels no long-range field, and it sets where the ions near the interface end up, and so the interface's dipole. Melting eight pairs again in r²SCAN moved their mean barriers by up to 0.7 eV, and the standard errors leave that out.", "A stack has a gap if r²SCAN gives it over 0.3 eV at its one k-point. The others are averaged in, and the mean is unsound if they are the majority.", "By our own rule, a cell is partly crystallised if its cations' strongest Bragg peak is over half a perfect crystal's. Glassy ones have 0.15 to 0.4 of it, and some lie between.", "The hybrid's gaps of these glasses can miss those of real films by about 2 eV either way. Silica's is 9.9 eV against a measured 8.9 (Afanas'ev and Stesmans, 2000)."], "this_stack": {"electron_barrier_ev": 0.475, "hole_barrier_ev": 1.839, "r2scan_gap_at_one_k_point_ev": 0.723}, "mean_of_all_stacks": {"electron_barrier_ev": 0.331, "hole_barrier_ev": 1.98, "percent_with_a_gap": 70.0}, "partly_crystallised": false, "strongest_bragg_peak_of_the_cations": 0.194, "mean_atom_of_the_channel_faces": {"bonds_to_insulator_anions": 1.938, "bonds_to_insulator_cations": 0.062, "bonds_along_the_face": 0.0, "share_with_under_four_bonds": 0.062}, "largest_force_left_ev_angstrom": 0.056, "quench_ps": 13.8, "structure_from_learned_potential": {"lattice_angstrom": [[11.229, 0.0, 0.0], [0.0, 11.229, 0.0], [0.0, 0.0, 31.408]], "sites_fractional": [["Ge", 0.031, 0.0292, 0.456], ["Ge", 0.2407, 0.2434, 0.4426], ["Ge", 0.956, 0.4559, 0.4508], ["Ge", 0.2656, 0.772, 0.4427], ["Ge", 0.5507, 0.0246, 0.453], ["Ge", 0.7531, 0.2517, 0.4407], ["Ge", 0.5426, 0.4972, 0.4522], ["Ge", 0.7222, 0.7506, 0.4426], ["Ge", 0.3915, 0.1237, 0.404], ["Ge", 0.384, 0.6155, 0.4067], ["Ge", 0.8885, 0.1229, 0.4022], ["Ge", 0.8766, 0.6253, 0.4067], ["Si", 0.1142, 0.3754, 0.4019], ["Si", 0.1254, 0.8878, 0.403], ["Si", 0.6321, 0.3762, 0.3967], ["Si", 0.619, 0.8862, 0.3973], ["Si", 0.2548, 0.0044, 0.3594], ["Si", 0.2475, 0.4997, 0.3609], ["Si", 0.7555, 0.0013, 0.358], ["Si", 0.7557, 0.5053, 0.3577], ["Ge", 0.0033, 0.2508, 0.3558], ["Ge", 0.0015, 0.7543, 0.3605], ["Ge", 0.5, 0.2541, 0.3565], ["Ge", 0.4986, 0.748, 0.358], ["Ge", 0.1264, 0.1236, 0.3128], ["Ge", 0.3736, 0.3764, 0.3128], ["Ge", 0.1264, 0.6236, 0.3128], ["Ge", 0.3736, 0.8764, 0.3128], ["Ge", 0.6264, 0.1236, 0.3128], ["Ge", 0.8736, 0.3764, 0.3128], ["Ge", 0.6264, 0.6236, 0.3128], ["Ge", 0.8736, 0.8764, 0.3128], ["Ge", 0.0014, 0.9986, 0.2671], ["Ge", 0.2486, 0.2514, 0.2671], ["Ge", 0.0014, 0.4986, 0.2671], ["Ge", 0.2486, 0.7514, 0.2671], ["Ge", 0.5014, 0.9986, 0.2671], ["Ge", 0.7486, 0.2514, 0.2671], ["Ge", 0.5014, 0.4986, 0.2671], ["Ge", 0.7486, 0.7514, 0.2671], ["Ge", 0.3736, 0.1236, 0.2225], ["Ge", 0.3736, 0.6236, 0.2225], ["Ge", 0.8736, 0.1236, 0.2225], ["Ge", 0.8736, 0.6236, 0.2225], ["Si", 0.1264, 0.3764, 0.2225], ["Si", 0.1264, 0.8764, 0.2225], ["Si", 0.6264, 0.3764, 0.2225], ["Si", 0.6264, 0.8764, 0.2225], ["Si", 0.2486, 0.9986, 0.1788], ["Si", 0.2486, 0.4986, 0.1788], ["Si", 0.7486, 0.9986, 0.1788], ["Si", 0.7486, 0.4986, 0.1788], ["Ge", 0.0014, 0.2514, 0.1788], ["Ge", 0.0014, 0.7514, 0.1788], ["Ge", 0.5014, 0.2514, 0.1788], ["Ge", 0.5014, 0.7514, 0.1788], ["Ge", 0.1264, 0.1236, 0.1341], ["Ge", 0.3736, 0.3764, 0.1341], ["Ge", 0.1264, 0.6236, 0.1341], ["Ge", 0.3736, 0.8764, 0.1341], ["Ge", 0.6264, 0.1236, 0.1341], ["Ge", 0.8736, 0.3764, 0.1341], ["Ge", 0.6264, 0.6236, 0.1341], ["Ge", 0.8736, 0.8764, 0.1341], ["Ge", 0.9975, 0.0041, 0.0846], ["Ge", 0.2388, 0.2593, 0.0872], ["Ge", 0.9896, 0.5077, 0.0866], ["Ge", 0.2524, 0.7458, 0.0887], ["Ge", 0.5023, 0.9974, 0.0899], ["Ge", 0.7465, 0.2506, 0.0861], ["Ge", 0.498, 0.499, 0.0842], ["Ge", 0.7473, 0.7527, 0.0857], ["Ge", 0.3659, 0.1191, 0.0503], ["Ge", 0.3534, 0.6107, 0.0376], ["Ge", 0.8624, 0.1277, 0.035], ["Ge", 0.8593, 0.6241, 0.037], ["Si", 0.1046, 0.3812, 0.0408], ["Si", 0.1383, 0.8796, 0.0468], ["Si", 0.6262, 0.3741, 0.0395], ["Si", 0.623, 0.881, 0.0417], ["Si", 0.2728, 0.9859, 0.0016], ["Si", 0.1892, 0.5164, 0.9911], ["Si", 0.707, 0.0278, 0.9919], ["Si", 0.7498, 0.4769, 0.9886], ["Ge", 0.9524, 0.2941, 0.99], ["Ge", 0.0199, 0.7516, 0.0037], ["Ge", 0.4949, 0.2263, 0.0033], ["Ge", 0.4697, 0.7706, 0.0023], ["O", 0.0428, 0.1767, 0.6913], ["Ti", 0.2226, 0.8578, 0.7408], ["Ti", 0.9864, 0.6456, 0.7804], ["Ti", 0.0504, 0.9083, 0.5539], ["O", 0.414, 0.4163, 0.8995], ["N", 0.8773, 0.8395, 0.6786], ["O", 0.6009, 0.7689, 0.6833], ["Ti", 0.6274, 0.1628, 0.719], ["Ti", 0.7255, 0.8199, 0.6454], ["N", 0.8026, 0.618, 0.8191], ["O", 0.9855, 0.5041, 0.7045], ["N", 0.1588, 0.1856, 0.7942], ["O", 0.4076, 0.9363, 0.6276], ["O", 0.021, 0.7446, 0.5322], ["Ti", 0.2856, 0.7868, 0.8528], ["Ti", 0.029, 0.8622, 0.6488], ["Ti", 0.6568, 0.7132, 0.5332], ["O", 0.2235, 0.43, 0.9503], ["N", 0.2056, 0.053, 0.9595], ["Ti", 0.7146, 0.4977, 0.6361], ["Y", 0.5427, 0.5871, 0.9071], ["O", 0.4524, 0.8931, 0.5496], ["Ti", 0.7794, 0.0378, 0.8856], ["N", 0.7292, 0.8369, 0.4926], ["N", 0.9605, 0.9901, 0.5079], ["N", 0.1088, 0.6353, 0.9733], ["Y", 0.5405, 0.9088, 0.9132], ["O", 0.1719, 0.7993, 0.61], ["Ti", 0.3571, 0.0101, 0.6838], ["Ti", 0.1846, 0.6286, 0.617], ["N", 0.8642, 0.168, 0.8634], ["Ti", 0.5486, 0.1299, 0.8236], ["O", 0.0523, 0.0076, 0.6127], ["Ti", 0.4242, 0.3135, 0.5217], ["O", 0.0368, 0.2361, 0.9433], ["Ti", 0.1065, 0.9446, 0.9252], ["Ti", 0.1127, 0.1457, 0.6382], ["N", 0.0035, 0.8445, 0.954], ["O", 0.694, 0.4868, 0.8759], ["O", 0.3391, 0.8974, 0.4659], ["O", 0.5728, 0.306, 0.8295], ["O", 0.2634, 0.1192, 0.6502], ["O", 0.019, 0.4995, 0.8009], ["N", 0.499, 0.0631, 0.7009], ["Ti", 0.6546, 0.449, 0.8232], ["O", 0.4045, 0.4028, 0.5709], ["O", 0.8911, 0.6745, 0.8968], ["Ti", 0.9662, 0.3913, 0.5894], ["O", 0.1982, 0.6777, 0.48], ["N", 0.6256, 0.0469, 0.866], ["O", 0.8523, 0.3528, 0.5507], ["Ti", 0.1169, 0.6107, 0.5237], ["N", 0.8014, 0.6432, 0.6336], ["Y", 0.9035, 0.4861, 0.8666], ["Ti", 0.0328, 0.2011, 0.8845], ["N", 0.2621, 0.4218, 0.835], ["Ti", 0.8252, 0.2146, 0.8058], ["O", 0.1221, 0.8941, 0.6939], ["Y", 0.8915, 0.3206, 0.6991], ["Ti", 0.2477, 0.5004, 0.8915], ["O", 0.0739, 0.276, 0.605], ["O", 0.7301, 0.9861, 0.7263], ["Ti", 0.777, 0.9943, 0.5057], ["O", 0.0915, 0.5538, 0.8886], ["O", 0.2189, 0.5268, 0.6619], ["O", 0.6445, 0.4522, 0.584], ["Ti", 0.0754, 0.1124, 0.7493], ["O", 0.7437, 0.8374, 0.7879], ["N", 0.5656, 0.3968, 0.4984], ["O", 0.648, 0.5387, 0.9612], ["O", 0.4655, 0.0221, 0.7899], ["O", 0.3171, 0.6959, 0.8019], ["O", 0.0608, 0.0349, 0.8759], ["Ti", 0.2304, 0.2255, 0.9469], ["O", 0.7422, 0.2068, 0.6862], ["O", 0.3102, 0.3393, 0.481], ["N", 0.6672, 0.7995, 0.5852], ["O", 0.049, 0.6879, 0.6574], ["O", 0.6279, 0.5238, 0.7653], ["O", 0.4031, 0.1482, 0.5241], ["Ti", 0.4783, 0.5356, 0.592], ["O", 0.862, 0.9137, 0.8602], ["N", 0.3759, 0.6832, 0.6213], ["N", 0.7846, 0.6034, 0.537], ["O", 0.6222, 0.6365, 0.4661], ["Ti", 0.1378, 0.3631, 0.8024], ["O", 0.4275, 0.5748, 0.7244], ["O", 0.516, 0.7429, 0.9495], ["O", 0.9289, 0.8322, 0.5941], ["Ti", 0.1441, 0.5354, 0.7133], ["O", 0.3813, 0.9005, 0.9826], ["O", 0.8624, 0.3945, 0.6332], ["O", 0.3879, 0.2415, 0.9615], ["N", 0.7001, 0.1051, 0.4642], ["Ti", 0.0485, 0.7007, 0.9183], ["O", 0.0016, 0.763, 0.8192], ["Ti", 0.0456, 0.9216, 0.8259], ["Ti", 0.4117, 0.3534, 0.8481], ["Ti", 0.7222, 0.6731, 0.7737], ["Ti", 0.4525, 0.6877, 0.6755], ["O", 0.741, 0.9817, 0.9435], ["Ti", 0.4439, 0.6159, 0.7834], ["Ti", 0.7971, 0.7587, 0.8576], ["O", 0.6811, 0.1581, 0.7812], ["O", 0.0415, 0.4866, 0.4969], ["Ti", 0.8486, 0.8917, 0.7426], ["N", 0.8154, 0.3854, 0.4684], ["N", 0.9823, 0.978, 0.7717], ["O", 0.3277, 0.6381, 0.8882], ["O", 0.1247, 0.6798, 0.7453], ["N", 0.1481, 0.815, 0.8897], ["O", 0.7319, 0.4585, 0.6951], ["N", 0.3641, 0.8317, 0.7111], ["Ti", 0.2903, 0.0671, 0.7963], ["O", 0.152, 0.1306, 0.4692], ["O", 0.6659, 0.9691, 0.6374], ["Ti", 0.5697, 0.4637, 0.7111], ["O", 0.5926, 0.1136, 0.9795], ["O", 0.49, 0.5167, 0.8295], ["O", 0.2387, 0.5956, 0.5623], ["O", 0.5189, 0.6279, 0.5474], ["N", 0.8564, 0.398, 0.9632], ["O", 0.2114, 0.2241, 0.8926], ["N", 0.5475, 0.5377, 0.6531], ["O", 0.7999, 0.3715, 0.8113], ["Ti", 0.9055, 0.6538, 0.6819], ["Ti", 0.3315, 0.8394, 0.5926], ["N", 0.2112, 0.914, 0.8088], ["O", 0.0296, 0.332, 0.8522], ["O", 0.6886, 0.0315, 0.5518], ["O", 0.4005, 0.8777, 0.8695], ["O", 0.3892, 0.1853, 0.8356], ["O", 0.5502, 0.7315, 0.78], ["O", 0.6505, 0.7623, 0.8796], ["Y", 0.5552, 0.9004, 0.744], ["Ti", 0.9022, 0.6717, 0.5764], ["Ti", 0.3498, 0.9873, 0.5162], ["N", 0.0226, 0.5552, 0.5845], ["Ti", 0.5911, 0.9463, 0.587], ["O", 0.9335, 0.2261, 0.7627], ["O", 0.5418, 0.3118, 0.721], ["N", 0.2474, 0.0356, 0.7384], ["Ti", 0.7331, 0.4409, 0.5277], ["N", 0.8608, 0.6935, 0.7399], ["N", 0.2181, 0.9339, 0.5459], ["O", 0.1826, 0.4132, 0.7469]]}, "structure_after_r2scan": {"lattice_angstrom": [[11.229, 0.0, 0.0], [0.0, 11.229, 0.0], [0.0, 0.0, 31.408]], "sites_fractional": [["Ge", 0.0384, 0.0228, 0.4566], ["Ge", 0.2365, 0.2436, 0.4454], ["Ge", 0.9588, 0.4556, 0.4505], ["Ge", 0.2813, 0.775, 0.4459], ["Ge", 0.5569, 0.0335, 0.4391], ["Ge", 0.7544, 0.2517, 0.4399], ["Ge", 0.5455, 0.4943, 0.4514], ["Ge", 0.7281, 0.744, 0.4414], ["Ge", 0.3845, 0.1326, 0.4035], ["Ge", 0.386, 0.6133, 0.4086], ["Ge", 0.8918, 0.1188, 0.4037], ["Ge", 0.881, 0.6229, 0.4065], ["Si", 0.1142, 0.3726, 0.4027], ["Si", 0.1355, 0.8842, 0.4053], ["Si", 0.6347, 0.376, 0.3964], ["Si", 0.6266, 0.8739, 0.3948], ["Si", 0.2556, 0.0033, 0.3593], ["Si", 0.2476, 0.4998, 0.3612], ["Si", 0.7571, 0.0026, 0.3575], ["Si", 0.7572, 0.5053, 0.3572], ["Ge", 0.0031, 0.2492, 0.356], ["Ge", 0.0056, 0.7555, 0.3609], ["Ge", 0.5027, 0.2564, 0.3558], ["Ge", 0.4953, 0.7437, 0.3572], ["Ge", 0.1264, 0.1236, 0.3128], ["Ge", 0.3736, 0.3764, 0.3128], ["Ge", 0.1264, 0.6236, 0.3128], ["Ge", 0.3736, 0.8764, 0.3128], ["Ge", 0.6264, 0.1236, 0.3128], ["Ge", 0.8736, 0.3764, 0.3128], ["Ge", 0.6264, 0.6236, 0.3128], ["Ge", 0.8736, 0.8764, 0.3128], ["Ge", 0.0014, 0.9986, 0.2671], ["Ge", 0.2486, 0.2514, 0.2671], ["Ge", 0.0014, 0.4986, 0.2671], ["Ge", 0.2486, 0.7514, 0.2671], ["Ge", 0.5014, 0.9986, 0.2671], ["Ge", 0.7486, 0.2514, 0.2671], ["Ge", 0.5014, 0.4986, 0.2671], ["Ge", 0.7486, 0.7514, 0.2671], ["Ge", 0.3736, 0.1236, 0.2225], ["Ge", 0.3736, 0.6236, 0.2225], ["Ge", 0.8736, 0.1236, 0.2225], ["Ge", 0.8736, 0.6236, 0.2225], ["Si", 0.1264, 0.3764, 0.2225], ["Si", 0.1264, 0.8764, 0.2225], ["Si", 0.6264, 0.3764, 0.2225], ["Si", 0.6264, 0.8764, 0.2225], ["Si", 0.2486, 0.9986, 0.1788], ["Si", 0.2486, 0.4986, 0.1788], ["Si", 0.7486, 0.9986, 0.1788], ["Si", 0.7486, 0.4986, 0.1788], ["Ge", 0.0014, 0.2514, 0.1788], ["Ge", 0.0014, 0.7514, 0.1788], ["Ge", 0.5014, 0.2514, 0.1788], ["Ge", 0.5014, 0.7514, 0.1788], ["Ge", 0.1264, 0.1236, 0.1341], ["Ge", 0.3736, 0.3764, 0.1341], ["Ge", 0.1264, 0.6236, 0.1341], ["Ge", 0.3736, 0.8764, 0.1341], ["Ge", 0.6264, 0.1236, 0.1341], ["Ge", 0.8736, 0.3764, 0.1341], ["Ge", 0.6264, 0.6236, 0.1341], ["Ge", 0.8736, 0.8764, 0.1341], ["Ge", 0.9979, 0.0037, 0.0859], ["Ge", 0.2394, 0.2585, 0.0885], ["Ge", 0.9907, 0.5064, 0.087], ["Ge", 0.2526, 0.7449, 0.0899], ["Ge", 0.5039, 0.9966, 0.091], ["Ge", 0.7476, 0.2485, 0.0867], ["Ge", 0.4991, 0.4977, 0.0854], ["Ge", 0.7485, 0.7515, 0.0869], ["Ge", 0.3665, 0.1189, 0.0523], ["Ge", 0.3556, 0.6096, 0.0392], ["Ge", 0.866, 0.1254, 0.0357], ["Ge", 0.8581, 0.6214, 0.0378], ["Si", 0.108, 0.3784, 0.0419], ["Si", 0.1377, 0.8784, 0.0485], ["Si", 0.6264, 0.3725, 0.0411], ["Si", 0.6253, 0.8796, 0.0432], ["Si", 0.2748, 0.9838, 0.0051], ["Si", 0.1947, 0.5141, 0.994], ["Si", 0.7092, 0.0258, 0.9945], ["Si", 0.7517, 0.4723, 0.9909], ["Ge", 0.9566, 0.2913, 0.9921], ["Ge", 0.0181, 0.7488, 0.0071], ["Ge", 0.496, 0.2243, 0.0054], ["Ge", 0.4712, 0.7696, 0.0062], ["O", 0.0375, 0.1658, 0.6926], ["Ti", 0.2267, 0.8466, 0.7464], ["Ti", 0.991, 0.6507, 0.7861], ["Ti", 0.0505, 0.8997, 0.5553], ["O", 0.4156, 0.4147, 0.8991], ["N", 0.8738, 0.8334, 0.6788], ["O", 0.6085, 0.7637, 0.6838], ["Ti", 0.6366, 0.154, 0.7194], ["Ti", 0.7301, 0.8106, 0.6445], ["N", 0.8239, 0.643, 0.8239], ["O", 0.9852, 0.4947, 0.7059], ["N", 0.1553, 0.1829, 0.7977], ["O", 0.3677, 0.9221, 0.638], ["O", 0.0221, 0.737, 0.533], ["Ti", 0.287, 0.7908, 0.8563], ["Ti", 0.0359, 0.8505, 0.6515], ["Ti", 0.6616, 0.7025, 0.5303], ["O", 0.2302, 0.4328, 0.9522], ["N", 0.2067, 0.0509, 0.9633], ["Ti", 0.7201, 0.4903, 0.636], ["Y", 0.5432, 0.5861, 0.9103], ["O", 0.4571, 0.9031, 0.5584], ["Ti", 0.7796, 0.0331, 0.8872], ["N", 0.7306, 0.8341, 0.4907], ["N", 0.9653, 0.9801, 0.5077], ["N", 0.1102, 0.6318, 0.9782], ["Y", 0.5396, 0.9068, 0.9184], ["O", 0.1704, 0.7795, 0.6121], ["Ti", 0.3503, 0.0157, 0.6895], ["Ti", 0.1682, 0.6113, 0.6176], ["N", 0.867, 0.1603, 0.8636], ["Ti", 0.5515, 0.1244, 0.8249], ["O", 0.0609, 0.9961, 0.6159], ["Ti", 0.4286, 0.3088, 0.5214], ["O", 0.0392, 0.2309, 0.945], ["Ti", 0.1068, 0.9401, 0.9295], ["Ti", 0.1123, 0.1388, 0.6402], ["N", 0.0006, 0.8404, 0.9568], ["O", 0.6899, 0.4998, 0.873], ["O", 0.364, 0.8958, 0.4712], ["O", 0.577, 0.2987, 0.8362], ["O", 0.2617, 0.1287, 0.6554], ["O", 0.0188, 0.5018, 0.8047], ["N", 0.4979, 0.0662, 0.7033], ["Ti", 0.6505, 0.4397, 0.823], ["O", 0.409, 0.3948, 0.5706], ["O", 0.8924, 0.6605, 0.9068], ["Ti", 0.9646, 0.3816, 0.5885], ["O", 0.2134, 0.6847, 0.4848], ["N", 0.6258, 0.0428, 0.8691], ["O", 0.8497, 0.3398, 0.5513], ["Ti", 0.1243, 0.6073, 0.5236], ["N", 0.8009, 0.6374, 0.634], ["Y", 0.9054, 0.4854, 0.8683], ["Ti", 0.0363, 0.1959, 0.8859], ["N", 0.2558, 0.4164, 0.8382], ["Ti", 0.8273, 0.2148, 0.8076], ["O", 0.1224, 0.8813, 0.6969], ["Y", 0.8953, 0.3138, 0.6989], ["Ti", 0.2528, 0.4996, 0.893], ["O", 0.0706, 0.2683, 0.6068], ["O", 0.732, 0.0001, 0.7231], ["Ti", 0.7872, 0.9887, 0.5011], ["O", 0.0959, 0.5539, 0.8913], ["O", 0.2226, 0.5263, 0.6639], ["O", 0.6462, 0.4486, 0.5845], ["Ti", 0.0754, 0.109, 0.751], ["O", 0.7352, 0.8496, 0.7796], ["N", 0.5673, 0.3919, 0.4977], ["O", 0.6516, 0.5326, 0.9623], ["O", 0.4688, 0.0168, 0.7922], ["O", 0.3132, 0.7065, 0.802], ["O", 0.0555, 0.0251, 0.88], ["Ti", 0.232, 0.2186, 0.9488], ["O", 0.7384, 0.2145, 0.684], ["O", 0.3073, 0.3367, 0.4842], ["N", 0.6869, 0.7909, 0.581], ["O", 0.043, 0.6754, 0.6612], ["O", 0.653, 0.5256, 0.7684], ["O", 0.4127, 0.1414, 0.523], ["Ti", 0.4867, 0.5271, 0.5906], ["O", 0.8566, 0.9022, 0.8626], ["N", 0.3972, 0.6772, 0.6201], ["N", 0.789, 0.5926, 0.5355], ["O", 0.6259, 0.6335, 0.4659], ["Ti", 0.1332, 0.361, 0.8045], ["O", 0.4425, 0.5711, 0.7267], ["O", 0.5124, 0.7385, 0.9533], ["O", 0.9333, 0.8253, 0.5955], ["Ti", 0.142, 0.5329, 0.7149], ["O", 0.3843, 0.9001, 0.9867], ["O", 0.8645, 0.3899, 0.6332], ["O", 0.3893, 0.2394, 0.9633], ["N", 0.6915, 0.1006, 0.4618], ["Ti", 0.056, 0.6944, 0.9237], ["O", 0.0318, 0.7631, 0.8251], ["Ti", 0.0458, 0.9247, 0.8272], ["Ti", 0.4097, 0.3512, 0.8476], ["Ti", 0.7319, 0.6813, 0.7784], ["Ti", 0.4701, 0.6678, 0.673], ["O", 0.744, 0.9816, 0.946], ["Ti", 0.4386, 0.6221, 0.7839], ["Ti", 0.7999, 0.7499, 0.8707], ["O", 0.6844, 0.156, 0.7838], ["O", 0.0451, 0.4867, 0.4967], ["Ti", 0.8482, 0.897, 0.7393], ["N", 0.8174, 0.3842, 0.4689], ["N", 0.9815, 0.9746, 0.7727], ["O", 0.3366, 0.6352, 0.8874], ["O", 0.128, 0.674, 0.7474], ["N", 0.1645, 0.8099, 0.8994], ["O", 0.7458, 0.4656, 0.6962], ["N", 0.3657, 0.8352, 0.7196], ["Ti", 0.2905, 0.0682, 0.7989], ["O", 0.1521, 0.1296, 0.4722], ["O", 0.6598, 0.9588, 0.6342], ["Ti", 0.5863, 0.4618, 0.7161], ["O", 0.5943, 0.1108, 0.9828], ["O", 0.4812, 0.5005, 0.8224], ["O", 0.2359, 0.5807, 0.5651], ["O", 0.524, 0.6236, 0.546], ["N", 0.8587, 0.3934, 0.966], ["O", 0.2118, 0.2109, 0.8944], ["N", 0.5528, 0.5273, 0.6547], ["O", 0.8026, 0.3725, 0.8157], ["Ti", 0.8992, 0.6407, 0.6852], ["Ti", 0.3317, 0.8274, 0.5976], ["N", 0.2132, 0.9202, 0.8149], ["O", 0.0286, 0.3299, 0.8554], ["O", 0.7185, 0.0332, 0.5494], ["O", 0.403, 0.8789, 0.8737], ["O", 0.3908, 0.1839, 0.8351], ["O", 0.5546, 0.7287, 0.7853], ["O", 0.6472, 0.7582, 0.8867], ["Y", 0.5572, 0.8966, 0.7443], ["Ti", 0.9024, 0.6677, 0.5752], ["Ti", 0.3513, 0.9831, 0.5216], ["N", 0.018, 0.5485, 0.5869], ["Ti", 0.617, 0.9396, 0.5805], ["O", 0.9363, 0.2295, 0.7644], ["O", 0.5594, 0.3145, 0.7295], ["N", 0.241, 0.0342, 0.7421], ["Ti", 0.7377, 0.432, 0.5249], ["N", 0.8691, 0.6927, 0.7434], ["N", 0.2182, 0.9252, 0.5484], ["O", 0.1816, 0.4123, 0.7496]]}, "definitions": "The barrier for holes is the channel's valence edge less the insulator's, and that for electrons is the insulator's conduction edge less the channel's. By our own rule, the glass's valence edge passes over one filled level for every 20 anions, which in oxides usually puts it 0.2 to 0.7 eV under the highest, and with nitrogen can put it further. Its conduction edge passes over up to as many empty levels that are spread over fewer than ten atoms.", "run_times": ["r²SCAN and HSE06 on the channel's crystal in our DFT code (8 atoms): 227 s on 16 vCPUs (AMD EPYC).", "melt, quench and vibrations of the glass with PET-MAD, 6 runs (108 atoms): 2,085 to 2,229 s each on 4 vCPUs (AMD EPYC).", "r²SCAN relaxation of the glass in our DFT code, 6 runs (108 atoms): 221 to 739 s each on 16 vCPUs (Intel Xeon).", "levels of the glass in our DFT code, once with HSE06 and twice with dielectric-dependent PBE0, 6 runs (108 atoms): 300 to 381 s each on 16 vCPUs (AMD EPYC, Intel Xeon).", "melt and quench of the insulator on the channel with PET-MAD, 10 runs (234 atoms): 623 to 1,504 s each on 16 vCPUs (AMD EPYC, Intel Xeon).", "r²SCAN relaxation of the stack in our DFT code, 10 runs (234 atoms): 295 to 646 s each on 16 vCPUs (Intel Xeon)."]}